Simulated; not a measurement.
{"formula": "Sr2ZnMoO6", "space_group": "I4/m", "property": "dielectric response", "method": {"name": "r²SCAN perturbation theory, at 0 K", "program": "dft", "known_error": "In our tests against measurements, in r²SCAN, electronic permittivities under 5, in transition metals' compounds, were typically 10% off (4 crystals), and static ones from 20 to 40 were 16% off (20, mostly measured at room temperature)."}, "notes": ["The indices and the reflectance, at normal incidence, hold well below the gap and above the vibrations, and the polarisability is by Clausius and Mossotti's relation. A single permittivity is a mean over directions, and the single index and the reflectance follow from the mean electronic permittivity. The principal indices are listed lowest first, and the birefringence is their spread.", "Tensors have x along a and y in the plane of a and b, and a Born tensor is that of the atom at its site's listed position, with a row for each direction of the field. An element's sites are numbered in the structure's order.", "The listed frequencies are harmonic, at Γ and transverse, with each degenerate set given once. Stability away from Γ wasn't calculated.", "The remaining notes are on the crystal's structure and ground state.", "The gap in r²SCAN is typically 20 to 30% too narrow, by our tests."], "caution": "Some of these results are doubtful; see the notes after them.", "structure": {"cell": {"a": 5.562, "c": 8.019}, "sites": [["Sr", "4d", 0, 0.5, 0.25], ["Zn", "2a", 0, 0, 0], ["Mo", "2b", 0, 0, 0.5], ["O", "4e", 0, 0, 0.2607], ["O", "8h", 0.2189, 0.302, 0]], "relaxed_in": "r²SCAN", "starting_structure": "a measured one from the Crystallography Open Database"}, "values": {"static_permittivity": 34.5, "electronic_permittivity": 4.83, "ionic_permittivity": 29.6, "refractive_index": 2.2, "principal_refractive_indices": [2.197, 2.198, 2.198], "birefringence": 0.001, "reflectance_below_the_gap": 0.14, "electronic_polarisability_Å3_per_formula_unit": 16.6, "static_permittivity_tensor": [[36.6, 0, 0], [0, 36.6, 0], [0, 0, 30.3]], "electronic_permittivity_tensor": [[4.83, 0, 0], [0, 4.83, 0], [0, 0, 4.83]], "born_charges_e": [{"site": "Sr", "mean": 2.55, "tensor": [[2.5, -0.08, 0], [0.08, 2.5, 0], [0, 0, 2.67]]}, {"site": "Zn", "mean": 3.2, "tensor": [[3.19, 0.32, 0], [-0.32, 3.19, 0], [0, 0, 3.22]]}, {"site": "Mo", "mean": 7.5, "tensor": [[7.53, 0.03, 0], [-0.03, 7.53, 0], [0, 0, 7.43]]}, {"site": "O1", "mean": -2.62, "tensor": [[-1.81, -0.06, 0], [0.06, -1.81, 0], [0, 0, -4.25]]}, {"site": "O2", "mean": -2.64, "tensor": [[-3.46, -1.2, 0], [-1.17, -2.59, 0], [0, 0, -1.87]]}], "infrared_active_frequencies_cm-1": [131, 159, 172, 178, 236, 325, 328, 598, 599], "permittivity_that_each_adds": [9.34, 0.03, 8.28, 6.57, 0.17, 1.39, 2.26, 1.11, 0.49], "other_optical_frequencies_cm-1": [27, 139, 145, 185, 256, 438, 441, 526, 529, 813], "highest_polar_longitudinal_frequency_cm-1": 751}, "ground_state": {"method": "r²SCAN", "program": "dft", "energy_above_hull_meV_per_atom": 3, "magnetic_order": "none"}, "notes_on_the_results": {"notes": ["Of the 29.6 that the ions add to the mean permittivity, 9.34 comes from the vibration at 131 cm⁻¹ (kinetic energy 56% Sr, 30% O and 11% Mo), 8.28 from that at 172 cm⁻¹ (67% Zn and 29% O) and 6.57 from that at 178 cm⁻¹ (47% O and 39% Zn). The polar vibrations' mean frequency, weighted by what each adds and taken over inverse squares, is 166 cm⁻¹.", "The lowest optical vibration's kinetic energy is 92% O, and the highest one's 100% O.", "The lowest vibration at Γ, at 27 cm⁻¹, is too near zero to tell whether the crystal would distort.", "The structure's symmetry forbids piezoelectricity."]}, "run_times": {"this_property": ["r²SCAN DFPT Γ-point phonons, permittivity and Born charges with their ground state (10 atoms, 5×5×5 k-mesh, 5×5×5 k-mesh for the density and further k-points of its own for the field's response): 21 s on 16 vCPUs (AMD EPYC)."]}}